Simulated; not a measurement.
{"formula": "La4GeSb2Te", "space_group": "P2/m", "property": "Bader charges", "method": {"name": "r²SCAN+rVV10, with Bader's analysis of the density", "program": "our DFT code", "known_error": "In our tests on over 100 crystals, our DFT code's and VASP's mean charges of an element differed by 0.01 e in the median, and by about 0.3 e at most, in perchlorates, where our DFT code's match a calculation with all the electrons."}, "notes": ["Sites are numbered by element in the order of the structure's list, and are given only where an element's atoms differ by 0.05 e or more.", "A Bader charge is not an oxidation state: in a salt it's usually smaller, and in an alloy it also counts how the atoms share the space.", "Our own script averages the atoms' charges, and gives any maximum of the density on a bond between two like atoms of a non-metal or metalloid to those atoms.", "Electrons between the atoms, as in an electride, count as an atom's unless the density has a maximum there.", "The values leave out spin–orbit coupling."], "structure": {"cell": {"a": 7.888, "b": 4.554, "c": 7.915, "beta": 109.27}, "sites": [["La", "2m", 0.2482, 0, 0.7627], ["La", "2n", 0.2415, 0.5, 0.2377], ["Ge", "1a", 0, 0, 0], ["Sb", "1e", 0.5, 0.5, 0], ["Sb", "1g", 0.5, 0, 0.5], ["Te", "1f", 0, 0.5, 0.5]], "relaxed_in": "r²SCAN+rVV10", "starting_structure": "a calculated one from the Alexandria database"}, "values": {"mean_charges_e": {"La": 1.57, "Ge": -1.79, "Sb": -1.59, "Te": -1.32}, "charges_of_unlike_sites_e": {"Sb1": -1.62, "Sb2": -1.55}, "mean_basin_volumes_Å3": {"La": 24.5, "Ge": 39.5, "Sb": 44.2, "Te": 42.5}}, "ground_state": {"method": "r²SCAN+rVV10", "program": "our DFT code", "energy_above_hull_meV_per_atom": 25, "magnetic_order": "none"}, "run_times": {"this_property": ["Our DFT code, r²SCAN+rVV10 single point with Bader charges (8 atoms, 336 k-points): 20 s on 16 vCPUs (AMD EPYC)."]}}